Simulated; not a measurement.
{"subject": "Diffusion of one Ir adatom on Cu(111) under 1.5% of biaxial tension", "series": ["Adatoms on Cu(111) under 1.5% of biaxial tension, in which the adatom changes", "Ir adatoms on Cu(111), under strain, in which the biaxial strain changes"], "substrate": "The cell has Cu₆₄ and one adatom, in 10.22 × 10.22 Å at 60°, and is 21.7 Å high. It was cut from the fcc crystal (a = 3.561 Å in r²SCAN+rVV10), with close-packed rows along x, and its lowest 32 atoms are held. The clean slab was relaxed in each semilocal method, also from one random shake, which found nothing lower by over 0.02 eV. No other reconstruction was tried, whatever the real face does.", "method": {"r²SCAN+rVV10": "Plane-wave PAW in the DFT code, with a cutoff of 570 eV (the middle of a smooth one), 3 × 3 k-points centred on Γ, Gaussian smearing of 0.15 eV extrapolated to zero, and a dipole correction. Spin is collinear, with a free moment. Each site and saddle is converged to 0.03 eV/Å on DFT's own forces, and each saddle's DFT curvature along its path is negative or nearly zero, unless a doubt says otherwise. Forces had an SCF tolerance of 1e-6 eV an atom, which is looser than the default. Each energy had the default, and the program's search for lower electronic states.", "PBEsol": "Converged in the same way at its own lattice constant (+0.1%), with a cutoff of 420 eV. Its points began at r²SCAN+rVV10's, and it had no search of its own for other sites or paths.", "RPBE": "Converged in the same way at its own lattice constant (+3.2%), with a cutoff of 420 eV. Its points began at r²SCAN+rVV10's, and it had no search of its own for other sites or paths.", "search": "The learned potential PET-MAD-S v1.6.0, corrected to this case's 12 r²SCAN+rVV10 points, proposed the structures. From 6 unlike places it found 3 sites and traced 3 paths between sites, and 6 exchanges with one surface atom, of which DFT followed the lowest if it came within about 0.6 eV of the hops. Every energy here is DFT's, but which sites a saddle joins, and the stability of each point in other directions, rest on that corrected potential. An exchange that DFT didn't follow can still end far below the adatom's lowest site.", "left_out": "The energies have no zero-point or thermal part, and no spin–orbit coupling. The cell is neutral, and the surface has no defects but those named."}, "known_errors": ["No measurement on a strained, capped, alloyed or partly covered metal was compared. Against 87 measured barriers on flat faces, mostly of metals, r²SCAN+rVV10's median error is 26% (0.08 eV), more often too high than too low, which misses our mark of 20%. Between cases that share an adatom or a substrate and differ by over 0.1 eV, it has the right order in 169 of 186 pairs, with a mean error of 47% of the mean difference. The measurements have errors too, and those of different laboratories sometimes differ severalfold. On the 67 that all three have, the median errors are 25% in r²SCAN+rVV10, 26% in PBEsol and 19% in RPBE.", "Against 26 measured adsorption energies of metal atoms, nearly all on metals, r²SCAN+rVV10's median error is 26% (0.53 eV; always guessing the measured median gives 15%), and it binds too strongly in 21. That misses our mark of 10%.", "A harder search from other starts, begun on another potential, was made for 24 random cases of this sort. It changed none of 31 barriers by over 0.03 eV, and 2 more had a value in only one of the searches. Rearranged structures are only met by chance, and it met one over 0.1 eV below the usual search's lowest in 1 of those cases. In one its lowest site was 1.6 eV (20%) higher.", "In 15 random cases on flat metals, two more layers with a finer k-mesh and more vacuum changed barriers by a mean of 0.01 eV (2% of their mean size) and at most 0.03 eV, and adsorption energies by a mean of 0.04 eV (1% or less of their mean size) and at most 0.14 eV. In 1 case the larger cell gave no barrier. In one more the two cells' lowest sites were unlike structures, 2.8 eV apart.", "In 11 random cases on flat metals, a wider cell changed barriers by a mean of 0.01 eV (3% of their mean size) and at most 0.07 eV, and adsorption energies by a mean of 0.04 eV (1% of their mean size) and at most 0.11 eV. In one more the two cells' lowest sites were unlike structures, 1.1 eV apart."], "meanings": "An adsorption energy is from the clean slab and the free atom, and is negative where the atom binds. A barrier for hopping is the highest saddle on the lowest route that was found from the adatom's lowest site to a copy of it, less that site's energy. A structure counts as rearranged, and not as a site, if an atom of the slab has left its place, or if the adatom lies over 2 Å below where it would touch the slab from above (by covalent radii).", "energies_eV": {"barrier for hopping, in the easiest direction": {"r²SCAN+rVV10": 0.02, "PBEsol": 0.089, "RPBE": 0.076}, "adsorption energy": {"r²SCAN+rVV10": -4.22, "PBEsol": -4.921, "RPBE": -3.595}}, "agreement_between_methods": ["The barrier for hopping spans 0.069 eV among these 3 methods, or 112% of their mean size.", "The adsorption energy spans 1.326 eV among these 3 methods, or 31% of their mean size.", "They agree on the sign of each energy that more than one of them gives."], "rates_per_second": {"about": "At 25, 100, 250 and 400 °C, for crossing one copy of that saddle from the site that its barrier counts from, by transition-state theory with no tunnelling or recrossing. Every method takes r²SCAN+rVV10's prefactors, which treat the adatom alone, on a held slab, as a quantum harmonic oscillator. The prefactors haven't been checked against measurements, and an error of 0.1 eV in a barrier changes a rate 49-fold at 25 °C and 5.6-fold at 400 °C.", "hopping, in the easiest direction": {"prefactor": "1.6e12, 1.6e12, 1.5e12, 1.5e12 (from vibrations of 1.3, 3.0 and 4.1 THz at the site, and 2.6 and 4.1 THz across the saddle)", "note": "The barrier is under 3 kT from 25 °C in r²SCAN+rVV10 and RPBE, and from 100 °C in PBEsol. The motion is then no longer by separate hops, and the rate is only a scale.", "r²SCAN+rVV10": "7.1e11, 8.3e11, 9.9e11, 1.1e12", "PBEsol": "4.9e10, 9.7e10, 2.2e11, 3.3e11", "RPBE": "8.1e10, 1.5e11, 2.9e11, 4.2e11", "fastest_over_slowest": "15, 8.5, 4.6, 3.3"}}, "routes_in_r²SCAN+rVV10": {"barrier for hopping, in the easiest direction": "Routes of this height span the whole plane. On the corrected potential one of them has 4 moves, of 0.8, 0.8, 0.7 and 0.7 Å, and advances by (2.6, 0.0) Å."}, "sites_and_saddles_in_r²SCAN+rVV10": {"lowest site": {"place": "a bridge", "nearest_neighbours_A": "2 Cu at 2.33, 1 Cu at 2.57, 1 Cu at 2.63", "height_over_the_clean_slab's_outermost_atom_A": 1.71, "most_displaced_atom_of_the_slab": "Cu, by 0.23 Å", "adatom's_Bader_charge_e": -0.43, "adatom's_Hirshfeld_moment_muB": 1.05, "cell's_moment_muB": 1.44, "change_in_the_work_function_eV": -0.15, "atoms_around_the_adatom_A": "Ir 0.00 0.00 0.00; Cu -1.50 -0.06 -1.78; Cu 1.50 -0.06 -1.78; Cu 0.00 2.04 -1.56; Cu 0.00 -2.13 -1.54; Cu -2.58 2.18 -1.69; Cu 2.58 2.18 -1.69; Cu 0.00 -0.78 -3.71; Cu 2.59 -2.30 -1.70; Cu -2.59 -2.30 -1.70; Cu -1.28 1.42 -3.71; Cu 1.28 1.42 -3.71"}, "saddle of the hop": {"energy_over_the_lowest_site_eV": 0.02, "place": "an hcp hollow (above an atom of the second layer)", "nearest_neighbours_A": "2 Cu at 2.36, 1 Cu at 2.40", "height_over_the_clean_slab's_outermost_atom_A": 1.76, "most_displaced_atom_of_the_slab": "Cu, by 0.15 Å", "adatom's_Bader_charge_e": -0.38, "adatom's_Hirshfeld_moment_muB": 1.31, "cell's_moment_muB": 1.81, "change_in_the_work_function_eV": -0.17, "adatom's_rough_share_of_the_motion_along_the_path": 0.62, "atoms_around_the_adatom_A": "Ir 0.00 0.00 0.00; Cu 1.41 0.64 -1.78; Cu -1.41 0.64 -1.78; Cu 0.00 -1.69 -1.71; Cu 0.00 2.75 -1.69; Cu 2.56 -1.62 -1.73; Cu -2.56 -1.63 -1.73; Cu 0.00 -0.15 -3.76"}}, "clean_surface": {"work_function_eV": {"r²SCAN+rVV10": 4.88, "PBEsol": 4.89, "RPBE": 4.53}, "top_layer's_d_band_centre_from_the_Fermi_level_eV": {"r²SCAN+rVV10": {"Cu": -2.58}}}, "free_atom": {"moment_muB": {"r²SCAN+rVV10": 3.0, "PBEsol": 3.0, "RPBE": 3.0}}, "notes_on_the_results": {"doubts": ["The methods give the adatom unlike spins at its lowest site, with 1.0 μB in r²SCAN+rVV10, 0.0 μB in PBEsol and 0.0 μB in RPBE."]}, "run_times": ["r²SCAN+rVV10 relaxation of a bulk metal in the DFT code (1 atoms): 8 s on 8 vCPUs (AMD EPYC).", "r²SCAN+rVV10 relaxation of a clean slab (64 atoms): 277 s on 16 vCPUs (AMD EPYC).", "search for sites and paths on the learned potential PET-MAD-S v1.6.0 (65 atoms): 413 s on 8 vCPUs (Intel Xeon).", "r²SCAN+rVV10 single points that steer the search in the DFT code, 2 runs (65 atoms): 227 to 412 s each on 16 vCPUs (AMD EPYC, AMD EPYC 9755).", "search for sites and paths on the learned potential PET-MAD-S v1.6.0, corrected to the DFT points so far, 3 runs (65 atoms): 131 to 306 s each on 8 vCPUs (AMD EPYC, Intel Xeon).", "r²SCAN+rVV10 points that settle a minimum, and its search for lower states, in the DFT code, 2 runs (65 atoms): 584 to 912 s each on 16 vCPUs (Intel Xeon).", "r²SCAN+rVV10 points that settle a saddle, and its search for lower states, in the DFT code, 2 runs (65 atoms): 671 to 770 s each on 16 vCPUs (AMD EPYC).", "r²SCAN+rVV10 single point of a clean slab, with the search for lower states, in the DFT code (64 atoms): 819 s on 16 vCPUs (AMD EPYC).", "r²SCAN+rVV10 states of a free atom in the DFT code (1 atoms): 242 s on 8 vCPUs (AMD EPYC).", "r²SCAN+rVV10 single points for the adatom's vibrations in the DFT code, 2 runs (65 atoms): 879 to 2,098 s each on 16 vCPUs (AMD EPYC 9755, Intel Xeon).", "PBEsol relaxation of a bulk metal in the DFT code (1 atoms): 7 s on 8 vCPUs (AMD EPYC).", "PBEsol relaxation of a clean slab, 2 runs (64 atoms): 25 to 278 s each on 16 vCPUs (AMD EPYC).", "PBEsol single point of a clean slab, with the search for lower states, in the DFT code (64 atoms): 299 s on 16 vCPUs (AMD EPYC).", "PBEsol states of a free atom in the DFT code (1 atoms): 30 s on 8 vCPUs (AMD EPYC).", "PBEsol points that settle a minimum, and its search for lower states, in the DFT code, 2 runs (65 atoms): 375 to 547 s each on 16 vCPUs (AMD EPYC, AMD EPYC 9755).", "PBEsol points that settle a saddle, and its search for lower states, in the DFT code, 2 runs (65 atoms): 785 to 1,221 s each on 16 vCPUs (AMD EPYC 9755, Intel Xeon).", "RPBE relaxation of a bulk metal in the DFT code (1 atoms): 6 s on 8 vCPUs (AMD EPYC).", "RPBE relaxation of a clean slab, 2 runs (64 atoms): 23 to 258 s each on 16 vCPUs (AMD EPYC).", "RPBE single point of a clean slab, with the search for lower states, in the DFT code (64 atoms): 257 s on 16 vCPUs (AMD EPYC).", "RPBE states of a free atom in the DFT code (1 atoms): 49 s on 8 vCPUs (AMD EPYC).", "RPBE points that settle a minimum, and its search for lower states, in the DFT code, 2 runs (65 atoms): 321 to 610 s each on 16 vCPUs (Intel Xeon 6975P-C).", "RPBE points that settle a saddle, and its search for lower states, in the DFT code, 2 runs (65 atoms): 427 to 503 s each on 16 vCPUs (AMD EPYC, Intel Xeon)."]}